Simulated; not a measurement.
{"formula": "Ta2NbB6", "space_group": "P6/mmm", "property": "electric field gradients and quadrupole couplings", "method": {"name": "r²SCAN", "program": "dft", "known_error": "In our tests on 74 crystals, 83 quadrupole couplings of various elements lay typically 10% from the measured ones, and within 25% four times in five, though small ones can be far off."}, "notes": ["The gradients are for atoms at rest. Vzz is the tensor's principal value of largest size. A coupling is the size of eQVzz/h, for the isotope's tabulated quadrupole moment Q (Stone, IAEA, INDC(NDS)-0833, 2021).", "Spin–orbit coupling is left out, which can move the gradients at and beside Ta. In our tests it moved some heavy elements' by next to nothing, and Bi's in Bi₂Se₃ by over half."], "caution": "Some of these results are doubtful; see the notes after them.", "values": {"sites": {"Ta": {"Vzz_1e21_V_per_m2": 10.2, "asymmetry": 0.0, "isotope": "181Ta", "quadrupole_coupling_size_MHz": 782, "highest_NQR_line_MHz": 167}, "Nb": {"Vzz_1e21_V_per_m2": 4.17, "asymmetry": 0.0, "isotope": "93Nb", "quadrupole_coupling_size_MHz": 32.2, "highest_NQR_line_MHz": 5.37}, "B": {"Vzz_1e21_V_per_m2": 0.04, "asymmetry": 0.56, "Vzz_axis": "along c", "isotope": "11B", "quadrupole_coupling_size_MHz": 0.042, "highest_NQR_line_MHz": 0.022}}}, "structure": {"cell": {"a": 5.36, "c": 3.311}, "sites": [["Ta", "2c", "1/3", "2/3", 0], ["Nb", "1a", 0, 0, 0], ["B", "6k", 0.3341, 0, 0.5]], "relaxed_in": "r²SCAN", "starting_structure": "a calculated one from the Alexandria database"}, "ground_state": {"method": "r²SCAN", "program": "dft", "energy_above_hull_meV_per_atom": 44, "magnetic_order": "none"}, "notes_on_the_results": {"notes": ["By Löwdin's projections, B's p orbital along the axis of Vzz holds 0.92 electrons, and the two across it 0.85 each on average. These counts move charge from anions to cations, so they compare only between sites with like neighbours, and to about 0.03 electron. In our tests an imbalance of under 0.2 electron followed the gradient poorly.", "At Ta and Nb, a coarser mesh of k-points may change the gradient by up to a quarter, or by 0.04 × 10²¹ V/m² where it is small."]}, "run_times": {"this_property": ["r²SCAN single point with electric field gradients (9 atoms, 5,625 k-points): 7 s on 16 vCPUs (AMD EPYC).", "r²SCAN single point with electric field gradients (9 atoms, 2,736 k-points): 10 s on 4 vCPUs (AMD EPYC).", "r²SCAN single point (9 atoms, 1,215 k-points): 7 s on 4 vCPUs (AMD EPYC).", "Together these used 3.0 vCPU-minutes."]}}